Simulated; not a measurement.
{"formula": "La3YO6", "space_group": "R-3", "property": "core-level shift in X-ray photoemission", "of": {"line": "O 1s", "reference": "IrO₂, in space group 136"}, "method": {"name": "r²SCAN without spin–orbit coupling, with a core electron taken out of one atom in a supercell of 40 atoms, and the valence electrons relaxed (ΔSCF). Our own script subtracts the reference crystal's result", "program": "VASP 6.6.1, with our DFT code and pydefect 0.10.1 for a charged supercell's images", "known_error": "In our tests on 16 lines of oxides with a gap, 11 shifts were 0.4 to 1.5 eV above the measured ones, by 1.1 on average, and the others, which were Ti's and those of the narrow-gap Bi₂O₂Se, were up to 0.8 below them."}, "notes": ["The hole leaves the supercell charged. The screening part includes a correction of +0.59 eV for its periodic images, with the electrons' permittivity of 3.9 to 4.0 that our DFT code gives in r²SCAN.", "Counted from the valence band's top, as the known error's measurements of such crystals are too, a shift tells as much of that top as of the atom's charge. Counted from the Fermi level, as most spectra are, the line would lie higher by up to that top's real distance from the conduction band. The top is r²SCAN's, whose error differs between kinds of state, so a small shift between two crystals with unlike tops may be the functional's.", "The sites of O are numbered as the structure lists them, and a value without a site is the mean over its atoms.", "A positive shift is a higher binding energy than the reference's. The initial-state part is from the level's depth in the ground state, and the screening part is positive where the hole is screened less well than in the reference. Satellites, vibrations and surfaces are left out.", "The level's depth is from the crystal's own cell, and the screening part from two runs of the supercell with the same settings, with the hole and without. There the hole's atom is a species of its own, and the others may have softer PAW files.", "The reference was calculated at its measured structure.", "The remaining notes are on the crystal's structure and ground state.", "The gap in r²SCAN is typically 20 to 30% too narrow, by our tests."], "caution": "The crystal's structure or ground state is in some doubt; see the notes after the results.", "values": {"binding_energy_from_the_valence_band_top_eV": 527.23, "binding_energy_shift_eV": -2.77, "initial_state_part_eV": -4.16, "screening_part_eV": 1.39, "binding_energy_from_the_valence_band_top_by_site_eV": {"O1": 527.23, "O2": 527.24}, "binding_energy_shift_by_site_eV": {"O1": -2.77, "O2": -2.76}, "initial_state_part_by_site_eV": {"O1": -4.18, "O2": -4.15}, "screening_part_by_site_eV": {"O1": 1.4, "O2": 1.38}, "counted_from": "the valence band's top", "reference_counted_from": "the Fermi level"}, "structure": {"cell": {"a": 10.145, "c": 11.787}, "sites": [["La", "18f", 0.0384, 0.2661, 0.2089], ["Y", "3a", 0, 0, 0], ["Y", "3b", 0, 0, 0.5], ["O", "18f", 0.0274, 0.1845, 0.8776], ["O", "18f", 0.0303, 0.2121, 0.4056]], "relaxed_in": "r²SCAN", "starting_structure": "a calculated one from the Alexandria database"}, "ground_state": {"method": "r²SCAN", "program": "our DFT code", "energy_above_hull_meV_per_atom": 4, "magnetic_order": "none"}, "notes_on_the_results": {"notes": ["The remaining notes are on the crystal's structure and ground state.", "Learned potentials relaxed some other structures of this formula and put them higher, and DFT didn't calculate them, so one may still be lower."]}, "run_times": {"this_property": ["Our DFT code, r²SCAN DFPT permittivity and Born charges with their ground state (20 atoms, 32 k-points, further k-points of its own for the field's response): 14 s on 16 vCPUs (AMD EPYC).", "pydefect, image-charge correction: 2 s on 4 vCPUs (Intel Xeon).", "Its runs, timed or not, include those on its reference."]}}